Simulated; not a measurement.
{"formula": "Li4RuH6", "space_group": "R-3c", "property": "elastic stiffness", "method": {"name": "r²SCAN, from the stresses under strains of about 1% with the atoms relaxed, at 0 K", "program": "dft", "known_error": "In our tests of r²SCAN on semiconductors and insulators without moments, the bulk modulus was typically 6% from the measured one (167 crystals), and the shear modulus 4%, mostly too high (57)."}, "notes": ["The constants are the independent ones, in Voigt's notation, with x along a and y in the plane of a and b.", "The first three moduli are a polycrystal's, as Hill's means of Reuss's and Voigt's bounds, and they give the sound speeds and the Debye temperature. The hydrostatic bulk modulus is a single crystal's, in the limit of zero pressure. The minimum conductivity is Cahill's estimate of what vibrations alone would carry in the same solid fully disordered, at high temperature, and isn't the crystal's.", "An elastically stable crystal can still have unstable vibrations.", "The remaining notes are on the crystal's structure and ground state.", "The gap in r²SCAN is typically 20 to 30% too narrow, by our tests."], "structure": {"cell": {"a": 8.108, "c": 9.894}, "sites": [["Li", "6a", 0, 0, 0.25], ["Li", "18e", 0.3851, 0, 0.25], ["Ru", "6b", 0, 0, 0], ["H", "36f", 0.0414, 0.1886, 0.3999]], "relaxed_in": "r²SCAN", "starting_structure": "a calculated one from the Materials Project"}, "values": {"bulk_modulus_GPa": 29.0, "shear_modulus_GPa": 27.0, "young_modulus_GPa": 61.8, "poisson_ratio": 0.14, "elastically_stable": true, "elastic_constants_GPa": {"C11": 79.9, "C12": 15.8, "C13": -4.3, "C33": 87.3, "C44": 17.1, "C14": -2.0}, "density_g_per_cm3": 2.39, "hydrostatic_bulk_modulus_GPa": 29.0, "bulk_modulus_bounds_GPa": [29.0, 29.0], "shear_modulus_bounds_GPa": [24.8, 29.2], "universal_anisotropy_index": 0.9, "bulk_over_shear_modulus": 1.07, "young_moduli_along_x_y_z_GPa": [76.3, 76.3, 86.9], "linear_compressibilities_along_x_y_z_per_TPa": [11.0, 11.0, 12.5], "longitudinal_sound_speed_km_per_s": 5.22, "transverse_sound_speed_km_per_s": 3.36, "mean_sound_speed_km_per_s": 3.69, "debye_temperature_K": 538, "minimum_lattice_thermal_conductivity_W_per_m_K": 1.6}, "ground_state": {"method": "r²SCAN", "program": "dft", "energy_above_hull_meV_per_atom": 0, "magnetic_order": "none"}, "run_times": {"this_property": ["r²SCAN relaxation in a fixed cell for the elastic constants, 5 runs (22 atoms, 108 k-points): from 5 s (1 step) to 10 s (4 steps) on 16 vCPUs (AMD EPYC), summing to 43 s."]}}